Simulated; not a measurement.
{"series": "Capture at the levels of Cd_Ga–Mn_Ga in wurtzite GaN", "what_changes": "the charge", "about": "These values are gathered from the members' own records, and the series may have further members that aren't given here. A pair of members is compared in the methods that have both. The methods disagree on it if two put it in opposite orders, each by more than any stated margin, and it's otherwise too close to tell if one is within that margin. Signs are counted likewise. A percentage is null where the mean size is within the margin. Agreement between methods doesn't show that they're right.", "quantities": [{"quantity": "the level above the valence band, in eV", "methods_and_checks": ["DFT, in supercells of 120 to 224 sites, with the screened hybrid HSE06, r²SCAN with 1/ε∞ of exact exchange (DD-r²SCAN), the middle-range hybrid HISS and plain r²SCAN. Each has its own band edges and its own curves, along the line between the two charges' minima. A small v is a vacancy. HSE06's levels passed their lab check, missing 55 measured ones, mostly in Si, Ge and GaN, by 0.13 eV on average (10% of the gap), while HISS's and r²SCAN's failed it. HSE06's differences within a host missed by 0.14 eV, nearly their own mean size, its only three in oxides were about 0.4 eV too shallow, and no gate oxide or silicon nitride was checked."], "members": [{"member": "(+1/0)", "HSE06": 0.85, "HISS": 0.84, "r²SCAN": 0.79}, {"member": "(0/-1)", "HSE06": 1.3, "DD-r²SCAN": 1.45, "HISS": 1.29, "r²SCAN": 1.22}, {"member": "(-1/-2)", "note": "Its own record has further notes.", "HSE06": 2.38, "DD-r²SCAN": 2.53, "HISS": 2.47, "r²SCAN": 2.16}]}, {"quantity": "the mean of the two charges' relaxation energies, in eV", "methods_and_checks": ["DFT, in supercells of 120 to 224 sites, with the screened hybrid HSE06, r²SCAN with 1/ε∞ of exact exchange (DD-r²SCAN), the middle-range hybrid HISS and plain r²SCAN. Each has its own band edges and its own curves, along the line between the two charges' minima. A small v is a vacancy. These missed their lab check: 20 in HSE06, mostly in GaN, were too large by 0.17 eV on average (53% of their mean), as an offset and not a factor, though changes within a host were good to 28%."], "members": [{"member": "(+1/0)", "HSE06": 0.69, "DD-r²SCAN": 0.68, "HISS": 0.72, "r²SCAN": 0.6}, {"member": "(0/-1)", "HSE06": 0.65, "DD-r²SCAN": 0.64, "HISS": 0.68, "r²SCAN": 0.58}, {"member": "(-1/-2)", "note": "Its own record has further notes.", "HSE06": 0.69, "DD-r²SCAN": 0.68, "HISS": 0.75, "r²SCAN": 0.59}], "agreement": {"margin": 0.03, "all methods": {"on_each_member's_sign": {"agree": 3, "disagree": 0}, "on_each_pair's_order": {"agree": 0, "disagree": 0, "too_close_to_tell": 3}}, "DD-r²SCAN against HSE06": {"on_each_member's_sign": {"agree": 3, "disagree": 0}, "on_each_pair's_order": {"disagree": 0}, "mean_difference": -0.01, "mean_absolute_difference_as_percent_of_the_mean_size": 1.5, "mean_absolute_difference_in_changes_between_members_as_percent_of_their_mean_size": null}, "HISS against HSE06": {"on_each_member's_sign": {"agree": 3, "disagree": 0}, "on_each_pair's_order": {"disagree": 0}, "mean_difference": 0.04, "mean_absolute_difference_as_percent_of_the_mean_size": 5.9, "mean_absolute_difference_in_changes_between_members_as_percent_of_their_mean_size": null}, "r²SCAN against HSE06": {"on_each_member's_sign": {"agree": 3, "disagree": 0}, "on_each_pair's_order": {"agree": 0, "disagree": 0, "too_close_to_tell": 3}, "mean_difference": -0.0867, "mean_absolute_difference_as_percent_of_the_mean_size": 12.8, "mean_absolute_difference_in_changes_between_members_as_percent_of_their_mean_size": null}}}, {"quantity": "the classical barrier to capturing an electron, in eV, where the level is in the gap and the curves give one under 2.5", "methods_and_checks": ["DFT, in supercells of 120 to 224 sites, with the screened hybrid HSE06, r²SCAN with 1/ε∞ of exact exchange (DD-r²SCAN), the middle-range hybrid HISS and plain r²SCAN. Each has its own band edges and its own curves, along the line between the two charges' minima. A small v is a vacancy. These missed their lab check: half of 16 in HSE06 were 0.12 to 2.3 eV where the measured activation energy is under 0.09, so a high one doesn't show that the real capture is slow."], "members": [{"member": "(+1/0)", "note": "HSE06's, DD-r²SCAN's, HISS's and r²SCAN's rest on an extended curve."}, {"member": "(0/-1)", "note": "HISS's rests on an extended curve."}, {"member": "(-1/-2)", "note": "Its own record has further notes.", "HSE06": 0.0, "DD-r²SCAN": 0.06, "r²SCAN": 0.07}]}, {"quantity": "the classical barrier to capturing a hole, in eV, where the level is in the gap and the curves give one under 2.5", "methods_and_checks": ["DFT, in supercells of 120 to 224 sites, with the screened hybrid HSE06, r²SCAN with 1/ε∞ of exact exchange (DD-r²SCAN), the middle-range hybrid HISS and plain r²SCAN. Each has its own band edges and its own curves, along the line between the two charges' minima. A small v is a vacancy. These missed their lab check: half of 16 in HSE06 were 0.12 to 2.3 eV where the measured activation energy is under 0.09, so a high one doesn't show that the real capture is slow."], "members": [{"member": "(+1/0)", "HSE06": 0.03, "DD-r²SCAN": 0.09, "HISS": 0.02, "r²SCAN": 0.03}, {"member": "(0/-1)", "note": "HSE06's, DD-r²SCAN's, HISS's and r²SCAN's rest on an extended curve."}, {"member": "(-1/-2)", "note": "Its own record has further notes. HSE06's, HISS's and r²SCAN's rest on an extended curve."}]}]}